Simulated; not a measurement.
{"property": "migration barrier of a dopant or an impurity", "host": "CoSi2", "host_structure": "fluorite-type", "guest": "Ge", "defect": "Ge on a site of Co, paired with a vacancy of Co", "definition": "The highest point of the lowest path that was found on which the guest can travel without end in at least one direction, counted from the defect's lowest form (a form is a relaxed local minimum). As for diffusion in equilibrium, the path needn't pass through that form, though a guest that starts there has to get out of it first. In r²SCAN that form isn't the plain pair here, but the same atoms rearranged: Ge 0.3 Å from a site of Si, with a site of Co empty 2.3 Å from its own, and a host atom on another element's site. Only paths on which the vacancy stays within 5.2 Å of the guest's site count, so the path has any way that the vacancy needs round the guest as well as their exchange. At most one host atom may be on a site of another element, and it has to stay near the guest. It leaves out the energy to form the vacancy.", "method": "Plane-wave PAW DFT in our DFT code, on the host's r²SCAN lattice, with the supercell fixed and all atoms free. Forms were relaxed from many starts and joined by climbing-image elastic bands, in r²SCAN at 420 eV, in 96 sites with 2×2×2 k-points. In all it took 59 relaxations and 85 bands in r²SCAN. r²SCAN's barrier is from single points on the deciding structures, at 520 eV with 5×5×5 k-points. It has no spin polarisation. There is no zero-point, thermal, spin–orbit or added dispersion term.", "known_errors": "r²SCAN missed 10 measured activation energies of solutes in Cu and Al by 0.23 eV on average (at worst 0.56 too low). No other host was checked. The search can miss a lower form or path. A second one, with other random starts and twice the effort, moved 3 of 97 barriers by over 0.1 eV. VASP, on the same structures, came within 0.02 eV of 18 r²SCAN barriers of closed-shell defects in hosts with a gap, on average, and 0.11 at worst.", "doubts": ["Some of these results are doubtful; see the notes after them."], "migration_barrier_eV": {"r2SCAN": 2.85}, "r2SCAN_barrier_is_for_travel": "in all three dimensions", "directions": {"about": "These are r²SCAN's as relaxed, and those by extent count from form A. Directions and planes are in the conventional cell, and stand for their equivalents, which together may span more dimensions than one path does. All but the lowest had a lighter search, and so are upper bounds.", "r2SCAN_barriers_by_extent_of_travel_eV": {"in all three dimensions": 2.91}, "r2SCAN_top_of_the_lowest_path_over_the_lowest_pair_with_no_antisite_eV": 2.75}, "path": {"about": "Structures and energies here are r²SCAN's as relaxed, before the final single points, and energies count from form A. A letter stands for all of a form's copies by symmetry, and a hop may be taken either way. Up to five of the lowest forms are listed, with those on the path. Other atoms than those named may lie well off their sites.", "forms": {"A": {"r2SCAN_energy_eV": 0.0, "is": "Ge 0.3 Å from a site of Si, with a site of Co empty 2.3 Å from its own, and a host atom on another element's site. Nearest to the guest are 2 Co at 2.35 Å, 4 Si at 2.53 to 2.55 Å and 1 Si at 2.83 Å."}, "B": {"r2SCAN_energy_eV": 0.17, "is": "Ge on a site of Co, with a site of Co empty 3.8 Å from its own. Nearest to the guest are 8 Si at 2.49 to 2.53 Å."}, "C": {"r2SCAN_energy_eV": 1.5, "is": "Ge 0.4 Å from a site of Si, with a site of Co empty 2.3 Å from its own, and a host atom on another element's site. Nearest to the guest are 4 Si at 2.37 to 2.61 Å, 2 Co at 2.38 to 2.46 Å and 1 Si at 2.90 Å."}, "D": {"r2SCAN_energy_eV": 1.62, "is": "Ge 0.3 Å from a site of Si, with a site of Co empty 2.3 Å from its own, and a host atom on another element's site. Nearest to the guest are 2 Co at 2.35 to 2.36 Å, 4 Si at 2.49 to 2.55 Å and 1 Si at 2.79 Å."}, "E": {"r2SCAN_energy_eV": 1.67, "is": "Ge 0.3 Å from a site of Si, with a site of Co empty 2.3 Å from its own, and a host atom on another element's site. Nearest to the guest are 2 Co at 2.36 Å, 4 Si at 2.47 to 2.57 Å and 1 Si at 2.87 Å."}, "F": {"r2SCAN_energy_eV": 2.48, "is": "Ge 0.6 Å from a site of Si, with a site of Co empty 2.3 Å from its own, and a host atom on another element's site. Nearest to the guest are 1 Co at 2.40 Å, 5 Si at 2.45 to 2.60 Å and 1 Co at 2.60 Å."}}, "hops": [{"hop": 1, "between": ["B", "A"], "largest_moves": "Si by 2.1 Å and Ge by 2.0 Å", "r2SCAN_energies_along_it_eV": [0.17, 0.36, 0.72, 0.94, 0.84, 0.75, 0.53, 0.18, 0.0]}, {"hop": 2, "between": ["A", "C"], "largest_moves": "Co by 2.6 Å", "r2SCAN_energies_along_it_eV": [0.0, 0.48, 2.0, 2.91, 2.54, 2.1, 1.68, 1.5], "is_the_highest": true}, {"hop": 3, "between": ["C", "F"], "largest_moves": "Si by 1.8 Å", "r2SCAN_energies_along_it_eV": [1.5, 1.73, 2.36, 2.63, 2.55, 2.48]}, {"hop": 4, "between": ["A", "A"], "largest_moves": "Si by 2.2 Å, Si by 2.2 Å and Ge by 0.6 Å", "r2SCAN_energies_along_it_eV": [0.0, 0.22, 0.76, 1.3, 1.5, 1.3, 0.77, 0.22, 0.0]}], "a_sequence_of_hops_that_repeats": [1, 1, 2, 3, 3, 2, 4], "at_the_highest_saddle": "Nearest to the guest are 2 Co at 2.35 to 2.39 Å and 4 Si at 2.38 to 2.61 Å."}, "r2SCAN_as_relaxed_by_sites_in_the_supercell_eV": {"96": 2.91}, "structures": {"about": "The cells are the host's r²SCAN ones. The atoms are those within 4.5 Å of the guest, in Å from it, as r²SCAN relaxed them. The saddle needn't lie beside the lowest form.", "space_group": "Fm-3m (225)", "conventional_cell_ang": [[5.315, 0.0, 0.0], [0.0, 5.315, 0.0], [0.0, 0.0, 5.315]], "supercell_ang": [[0.0, -10.63, 0.0], [-10.63, 0.0, 0.0], [0.0, 0.0, -10.63]], "lowest_form": ["Ge 0.00 0.00 0.00", "Co 1.11 1.52 -1.41", "Co -1.52 -1.11 -1.41", "Si -1.58 1.58 1.20", "Si 2.53 0.22 -0.17", "Si -0.22 -2.53 -0.16", "Si -0.10 0.10 2.55", "Si -0.21 0.21 -2.81", "Si -0.14 2.97 -0.21", "Si -2.97 0.14 -0.21", "Si 2.42 -2.42 -0.14", "Si 2.48 0.20 2.54", "Si -0.20 -2.48 2.54", "Si 2.45 0.22 -2.80", "Si -0.22 -2.45 -2.80", "Si 2.47 2.89 -0.13", "Si -2.89 -2.47 -0.13", "Si -0.14 2.96 2.61", "Si -2.96 0.14 2.61", "Si -0.21 2.86 -2.79", "Si -2.86 0.21 -2.79", "Co 3.76 -1.12 -1.45", "Co 1.12 -3.76 -1.46", "Co 3.75 1.51 1.20", "Co -1.51 -3.75 1.20", "Si -2.98 2.98 -0.23", "Co 1.10 1.51 3.80", "Co -1.51 -1.10 3.80", "Si 2.41 -2.41 2.53", "Co 1.11 -1.11 -4.12", "Si 2.45 -2.45 -2.81"], "highest_saddle": ["Ge 0.00 0.00 0.00", "Co -0.42 1.62 -1.65", "Si 2.35 0.29 -0.24", "Co -1.61 -0.89 -1.53", "Si -0.27 0.21 2.43", "Si -0.37 -2.43 -0.29", "Si -1.73 1.66 1.05", "Si -0.36 0.09 -3.14", "Si -3.14 0.28 -0.34", "Si -0.26 3.17 -0.15", "Si 2.30 -2.37 -0.27", "Si -0.35 -2.37 2.40", "Si 2.35 0.29 2.44", "Si 2.27 0.30 -2.97", "Si -0.34 -2.37 -2.93", "Si -3.01 -2.33 -0.27", "Si 2.33 3.03 -0.23", "Si -0.28 3.06 2.46", "Si 2.28 -2.27 2.36", "Si -3.10 0.25 2.50", "Co 3.55 -0.98 -1.58", "Co 3.56 1.62 1.04", "Co 0.97 -3.66 -1.58", "Co 0.96 1.61 3.66", "Co -1.66 -3.66 1.05", "Co -1.66 -1.00 3.68", "Si -3.05 0.32 -2.92", "Si -3.17 3.04 -0.33", "Si 2.32 -2.38 -2.95", "Si -0.36 3.17 -3.12"]}, "notes_on_the_results": {"doubts": ["In r²SCAN the search met a form with two or more host atoms on other elements' sites, 1.7 eV under the path's top. It doesn't follow such forms, and a path through them could be lower."]}, "warnings_in_any_run_including_those_set_aside": {"cutoff_below_recommended": "The cutoff of 420 eV is below the recommended 500 eV.", "neb_end_point": "The first end point is at least 1.904 eV higher than another geometry on the same side of the energy maximum, so the barrier from this end point is underestimated."}, "run_times": ["a stretch of the search, which is many r²SCAN relaxations and elastic bands, in our DFT code, 6 runs (95 atoms): 1,569 to 6,818 s each on 16 vCPUs (AMD EPYC).", "r²SCAN single point, at the higher cutoff and on the finer mesh, in our DFT code, 8 runs (95 atoms): 263 to 512 s each on 16 vCPUs (AMD EPYC, Intel Xeon)."]}